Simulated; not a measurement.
{"formula": "K3BeF5", "space_group": "I4/mcm", "property": "electric field gradients and quadrupole couplings", "method": {"name": "r²SCAN", "program": "dft", "known_error": "In our tests on 74 crystals, 83 quadrupole couplings of various elements lay typically 10% from the measured ones, and within 25% four times in five, though small ones can be far off."}, "notes": ["The gradients are for atoms at rest. Vzz is the tensor's principal value of largest size. A coupling is the size of eQVzz/h, for the isotope's tabulated quadrupole moment Q (Stone, IAEA, INDC(NDS)-0833, 2021). A site's number counts its element's sites in the structure's order.", "The remaining notes are on the crystal's structure and ground state.", "A measured crystal that otherwise matches it is reported with a distortion to a lower symmetry, which the calculated one lacks.", "The gap of a halide in r²SCAN is typically 25 to 35% too narrow, by our tests."], "values": {"sites": {"K1": {"Vzz_1e21_V_per_m2": -1.94, "asymmetry": 0.0, "Vzz_axis": "along c (towards a neighbouring F)", "isotope": "39K", "quadrupole_coupling_size_MHz": 2.83, "highest_NQR_line_MHz": 1.42}, "K2": {"Vzz_1e21_V_per_m2": -2.19, "asymmetry": 0.41, "Vzz_axis": "at right angles to c", "isotope": "39K", "quadrupole_coupling_size_MHz": 3.19, "highest_NQR_line_MHz": 1.64}, "Be": {"Vzz_1e21_V_per_m2": -0.03, "asymmetry": 0.0, "isotope": "9Be", "quadrupole_coupling_size_MHz": 0.038, "highest_NQR_line_MHz": 0.019}, "F1": {"Vzz_1e21_V_per_m2": 0.52, "asymmetry": 0.0}, "F2": {"Vzz_1e21_V_per_m2": 4.9, "asymmetry": 0.13}}}, "structure": {"cell": {"a": 7.08, "c": 10.74}, "sites": [["K", "4a", 0, 0, 0.25], ["K", "8h", 0.1783, 0.6783, 0], ["Be", "4b", 0, 0.5, 0.25], ["F", "4c", 0, 0, 0], ["F", "16l", 0.1249, 0.6249, 0.3355]], "relaxed_in": "r²SCAN", "starting_structure": "a measured one from the Crystallography Open Database"}, "ground_state": {"method": "r²SCAN", "program": "dft", "energy_above_hull_meV_per_atom": 0, "magnetic_order": "none"}, "notes_on_the_results": {"notes": ["The remaining notes are on the crystal's structure and ground state.", "The crystal's relaxation began in space group P4/ncc with 36 atoms in the primitive cell, and ended within 0.03 Å of the higher symmetry of space group I4/mcm."]}, "run_times": {"this_property": ["r²SCAN single point with electric field gradients (18 atoms, 144 k-points): 11 s on 4 vCPUs (AMD EPYC)."]}}